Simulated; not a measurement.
{"formula": "Fe2Pd6Ga", "space_group": "C2/m", "property": "magnetic ground state among collinear orders", "method": {"name": "r²SCAN", "program": "dft", "known_error": "On metals of V to Ni other than oxides and halides in our tests, it told rightly whether a magnet has a net moment or is an antiferromagnet in 82 of 96, made strong magnets' net moments 14% too large on average, and gave moments to 13 of 22 that have no magnetic order. Its competing phases and elements may have used any of our builds. Put on one zero, their energies agreed within 0.13 meV per atom in nine of ten, but about one magnetic run in fifty ended in another state."}, "notes": ["The moments are spins alone, and a site's is that within a sphere whose radius is about 0.4 of its atom's shortest bond.", "A label such as Pd1 counts that element's sites, in the structure's order.", "Moments that are too large can reverse the polarisation's sign, as they do in iron.", "r²SCAN puts the magnetic metals Cr, Fe and Co too low in energy beside many of their compounds, so one that has been made can seem unstable, most of all where that element is among its competing phases.", "In our tests r²SCAN made most magnetic metals' net moments too large, a few by over half. A weak moment can be several times too large, and even a large one may not be real."], "caution": "Some of these results are doubtful; see the notes after them.", "values": {"magnetic_order": "ferromagnetic", "kind_of_order_is_decided_in_this_method": false, "net_moment_μB_per_formula_unit": 7.57, "magnetisation_T": 0.68, "site_moments_μB": {"Fe": 3.33, "Pd1": 0.26, "Pd2": 0.22, "Pd3": 0.09}, "spin_polarisation_at_fermi_level_percent": -42, "list_of_orders": [{"order": "parallel spins", "energy_meV_per_magnetic_atom": 0}, {"order": "spins opposed in none of the Fe–Fe pairs at 2.48 Å, none at 2.96 Å and all at 6.99 Å", "energy_meV_per_magnetic_atom": 3.2}, {"order": "spins opposed in none of the Fe–Fe pairs at 2.48 Å, all at 2.96 Å and all at 6.99 Å", "energy_meV_per_magnetic_atom": 48}, {"order": "spins opposed in none of the Fe–Fe pairs at 2.48 Å, 1/4 at 2.96 Å and 3/4 at 6.99 Å", "energy_meV_per_magnetic_atom": 55}, {"order": "spins opposed in all of the Fe–Fe pairs at 2.48 Å, none at 2.96 Å and all at 6.99 Å", "energy_meV_per_magnetic_atom": 170}]}, "structure": {"cell": {"a": 8.564, "b": 3.96, "c": 8.018, "beta": 108.1}, "sites": [["Fe", "4i", 0.3483, 0, 0.4384], ["Pd", "4i", 0.0228, 0, 0.3426], ["Pd", "4i", 0.3085, 0, 0.7556], ["Pd", "4i", 0.3485, 0, 0.108], ["Ga", "2a", 0, 0, 0]], "relaxed_in": "r²SCAN", "starting_structure": "a calculated one from the Alexandria database"}, "ground_state": {"method": "r²SCAN", "program": "dft", "energy_above_hull_meV_per_atom": 46}, "notes_on_the_results": {"notes": ["By their coarse meshes of k-points, the list's energies can be several meV off.", "The polarisation is averaged over about 0.1 eV, and is negative since it favours the minority spin.", "The magnetic order is undecided, since the lowest states are too close to rank with confidence. One of them has opposed spins and no net moment, and the values are for another.", "This is the lowest state found from 12 collinear starts. The list's distances and energies, per Fe, are from rougher runs with fewer k-points, on the structure relaxed from parallel spins. With the full k-points, and relaxed only where that promised a gain, the best other state lies 2.1 meV per Fe higher. The list leaves out further states, from +62 up."]}}